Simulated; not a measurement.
{"formula": "Dy2S3", "space_group": "Pnma", "property": "formation and cohesive energy", "units": {"formation energy": "eV per atom"}, "notes": ["The measured volume is a single paper's, mostly at room temperature, and other papers' can differ from it by 1 or 2%.", "These energies are for 0 K, without zero-point motion, and without spin–orbit coupling unless their method names it.", "The starting structure is a measured one from the Crystallography Open Database, with 20 atoms in the primitive cell.", "Our PAW files hold the 4f electrons of Dy in the core, as those of a trivalent ion, so its 4f moments and levels are left out unless a method treats that shell by name.", "A method without structure_from relaxed the crystal itself. Its time sums all of its runs on this crystal, with any search of magnetic orders. A method with structure_from starts from that ground state, whose runs its time leaves out, and so does one with relaxed_again_from, which then relaxes the crystal by its own method. Runs on elements and free atoms, which many crystals share, are mostly left out too. Machines differ, so like runs' times can differ severalfold. K-points are counted before symmetry."], "calculated": {"the local density approximation": [{"method": "LDA", "program": "our DFT code", "notes": ["Its PAW files were made for PBE, and in tests two programs' LDA formation energies typically differed by 0.01 eV per atom, and by 0.02 in oxides."], "values": {"formation energy": -2.209}, "volume_above_measured_percent": -6.2, "vCPU_hours": 0.39, "longest_run": "Our DFT code, LDA relaxation (20 atoms, 60 k-points, 6 steps): 34 s on 16 vCPUs (Intel Xeon)"}], "GGAs": [{"method": "BLYP", "program": "our DFT code", "values": {"formation energy": -2.11}, "volume_above_measured_percent": 7.7, "vCPU_hours": 0.52, "longest_run": "Our DFT code, BLYP relaxation (20 atoms, 40 k-points, 11 steps): 4.4 min on 4 vCPUs (Intel Xeon)"}, {"method": "PBE", "program": "VASP 6.6.1", "values": {"formation energy": -2.077}, "volume_above_measured_percent": 1.0}, {"method": "PBE", "program": "our DFT code", "values": {"formation energy": -2.082}, "volume_above_measured_percent": 1.0, "vCPU_hours": 0.31, "longest_run": "Our DFT code, PBE relaxation (20 atoms, 40 k-points, 6 steps): 1.9 min on 4 vCPUs (Intel Xeon)"}, {"method": "PBEsol", "program": "our DFT code", "values": {"formation energy": -2.156}, "volume_above_measured_percent": -3.6, "vCPU_hours": 0.35, "longest_run": "Our DFT code, PBEsol relaxation (20 atoms, 40 k-points, 6 steps): 2.2 min on 4 vCPUs (Intel Xeon)"}, {"method": "PBEsol", "program": "VASP 6.6.1", "values": {"formation energy": -2.152}, "volume_above_measured_percent": -3.6}, {"method": "revPBE", "program": "our DFT code", "values": {"formation energy": -1.997}, "volume_above_measured_percent": 3.4, "vCPU_hours": 0.35, "longest_run": "Our DFT code, revPBE relaxation (20 atoms, 40 k-points, 7 steps): 2.3 min on 4 vCPUs (Intel Xeon)"}, {"method": "RPBE", "program": "our DFT code", "values": {"formation energy": -1.981}, "volume_above_measured_percent": 4.3, "vCPU_hours": 0.45, "longest_run": "Our DFT code, RPBE relaxation (20 atoms, 40 k-points, 9 steps): 3.8 min on 4 vCPUs (Intel Xeon)"}], "GGAs with dispersion forces": [{"method": "BEEF-vdW", "program": "VASP 6.6.1", "values": {"formation energy": -2.109}, "volume_above_measured_percent": 1.9}, {"method": "optB86b-vdW", "program": "VASP 6.6.1", "values": {"formation energy": -2.222}, "volume_above_measured_percent": -1.4}, {"method": "optB88-vdW", "program": "VASP 6.6.1", "values": {"formation energy": -2.256}, "volume_above_measured_percent": 0.3}, {"method": "PBE+D3", "program": "our DFT code", "values": {"formation energy": -2.204}, "volume_above_measured_percent": -2.7, "vCPU_hours": 0.3, "longest_run": "Our DFT code, PBE+D3 relaxation (20 atoms, 40 k-points, 5 steps): 92 s on 4 vCPUs (Intel Xeon)"}, {"method": "rev-vdW-DF2", "program": "VASP 6.6.1", "values": {"formation energy": -2.215}, "volume_above_measured_percent": -1.3}, {"method": "revPBE+D3", "program": "our DFT code", "values": {"formation energy": -2.259}, "volume_above_measured_percent": -3.9, "vCPU_hours": 0.34, "longest_run": "Our DFT code, revPBE+D3 relaxation (20 atoms, 40 k-points, 6 steps): 1.8 min on 4 vCPUs (Intel Xeon)"}, {"method": "rVV10", "program": "VASP 6.6.1", "values": {"formation energy": -2.167}, "volume_above_measured_percent": 2.7}, {"method": "vdW-DF-cx", "program": "VASP 6.6.1", "values": {"formation energy": -2.221}, "volume_above_measured_percent": -2.7}, {"method": "vdW-DF2", "program": "VASP 6.6.1", "values": {"formation energy": -2.226}, "volume_above_measured_percent": 8.3}, {"method": "vdW-DF3-opt2", "program": "VASP 6.6.1", "values": {"formation energy": -2.223}, "volume_above_measured_percent": -1.8}], "meta-GGAs": [{"method": "LAK", "program": "VASP 6.6.1", "values": {"formation energy": -2.326}, "volume_above_measured_percent": 3.6}, {"method": "MS2", "program": "VASP 6.6.1", "values": {"formation energy": -2.219}, "volume_above_measured_percent": -1.3}, {"method": "revTPSS", "program": "VASP 6.6.1", "notes": ["In our tests this functional took one or more elements, which it isn't run on, to energies that seem too low by over 0.1 eV per atom. A compound could do the same."], "values": {"formation energy": -2.185}, "volume_above_measured_percent": -0.7}, {"method": "r²SCAN", "program": "our DFT code", "values": {}, "volume_above_measured_percent": 0.2, "vCPU_hours": 0.22, "longest_run": "Our DFT code, r²SCAN single point (20 atoms, 24 k-points, spin-polarised): 37 s on 4 vCPUs (Intel Xeon)"}, {"method": "r²SCAN", "program": "VASP 6.6.1", "values": {}, "volume_above_measured_percent": 0.3}, {"method": "r²SCAN+D3", "program": "our DFT code", "values": {"formation energy": -2.441}, "volume_above_measured_percent": -1.4, "vCPU_hours": 0.21, "longest_run": "Our DFT code, r²SCAN+D3 single point (20 atoms, 24 k-points, spin-polarised): 38 s on 4 vCPUs (Intel Xeon)"}, {"method": "r²SCAN+D4", "program": "our DFT code", "values": {"formation energy": -2.43}, "volume_above_measured_percent": -0.8, "vCPU_hours": 0.25, "longest_run": "Our DFT code, r²SCAN+D4 single point (20 atoms, 24 k-points, spin-polarised): 38 s on 4 vCPUs (Intel Xeon)"}, {"method": "r²SCAN+rVV10", "program": "our DFT code", "values": {}, "volume_above_measured_percent": -1.0, "vCPU_hours": 0.23, "longest_run": "Our DFT code, r²SCAN+rVV10 single point (20 atoms, 24 k-points, spin-polarised): 41 s on 4 vCPUs (Intel Xeon)"}, {"method": "SCAN", "program": "VASP 6.6.1", "values": {"formation energy": -2.364}, "volume_above_measured_percent": -1.0}], "hybrid functionals": [{"method": "B3LYP", "program": "our DFT code", "values": {"formation energy": -2.334}, "volume_above_measured_percent": 5.1, "vCPU_hours": 3.7, "longest_run": "Our DFT code, B3LYP relaxation (20 atoms, 18 k-points, 8 steps): 8.9 min on 16 vCPUs (AMD EPYC)"}, {"method": "HSE06", "program": "our DFT code", "values": {"formation energy": -2.303}, "volume_above_measured_percent": -0.2, "vCPU_hours": 2.2, "longest_run": "Our DFT code, HSE06 relaxation (20 atoms, 18 k-points, 4 steps): 3.5 min on 16 vCPUs (AMD EPYC)"}, {"method": "HSE06+D3", "program": "our DFT code", "values": {"formation energy": -2.453}, "volume_above_measured_percent": -4.8, "vCPU_hours": 4.1, "longest_run": "Our DFT code, HSE06+D3 relaxation (20 atoms, 18 k-points, 6 steps): 8.1 min on 16 vCPUs (AMD EPYC)"}, {"method": "HSEsol", "program": "our DFT code", "values": {"formation energy": -2.37}, "volume_above_measured_percent": -3.2, "vCPU_hours": 3.1, "longest_run": "Our DFT code, HSEsol relaxation (20 atoms, 18 k-points, 6 steps): 6.9 min on 16 vCPUs (AMD EPYC)"}, {"method": "PBE0", "program": "our DFT code", "values": {}, "volume_above_measured_percent": -0.2, "vCPU_hours": 2.4, "longest_run": "Our DFT code, PBE0 relaxation (20 atoms, 18 k-points, 4 steps): 3.5 min on 16 vCPUs (AMD EPYC)"}, {"method": "r²SCAN0", "program": "our DFT code", "values": {"formation energy": -2.496}, "volume_above_measured_percent": -0.3, "vCPU_hours": 1.9, "longest_run": "Our DFT code, r²SCAN0 relaxation (20 atoms, 18 k-points, 4 steps): 3.6 min on 16 vCPUs (AMD EPYC)"}, {"method": "r²SCANh", "program": "our DFT code", "values": {"formation energy": -2.436}, "volume_above_measured_percent": 0.0, "vCPU_hours": 1.9, "longest_run": "Our DFT code, r²SCANh relaxation (20 atoms, 18 k-points, 4 steps): 3.3 min on 16 vCPUs (AMD EPYC)"}]}, "without_a_value": [{"methods": ["HSE06 in VASP"], "why": "Our set-up doesn't run it."}, {"methods": ["AM05 in VASP"], "why": "It ran, and gave no value of this that we count. Its report says: Elemental S couldn't be calculated in AM05, so there is no formation energy."}, {"methods": ["r²SCAN in ABINIT"], "why": "Our set-up doesn't run it."}, {"methods": ["r²SCAN-L in VASP"], "why": "Our set-up doesn't run it."}, {"methods": ["OFR2 in VASP"], "why": "Our set-up doesn't run it."}]}